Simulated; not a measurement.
{"formula": "CuSCN", "space_group": "R3m", "property": "core-level binding energy in X-ray photoemission", "of": {"line": "N 1s"}, "method": {"name": "HSE06 without the valence electrons' spin–orbit coupling, with a core electron taken out of one atom in a supercell of 64 atoms, and the valence electrons relaxed (ΔSCF)", "program": "dft", "known_error": "In our tests without moments, this calculation in HSE06 missed 25 measured lines of B to Ti by 0.45 eV on average, mostly on the low side."}, "notes": ["The hole leaves the supercell charged. The DFT code adds 0.45 eV for its periodic images, with the electrons' permittivity of 3.8 to 6.2 that it gives in r²SCAN.", "Counted from the valence band's top, an energy tells as much of that top as of the atom's charge, and a spectrum that is counted from the Fermi level would lie higher.", "The energies are the calculation's own, with no measured line to set their scale. In the supercell, the DFT code's search for a lower state of the electrons was off. Satellites, vibrations and surfaces are left out.", "The remaining notes are on the crystal's structure and ground state.", "r²SCAN puts Cu's and Ag's filled d levels too high, so such a compound's gap is typically 0.6 to 1.1 eV too narrow, and can close."], "structure": {"cell": {"a": 3.788, "c": 16.377}, "sites": [["Cu", "3a", 0, 0, 0], ["C", "3a", 0, 0, 0.1862], ["N", "3a", 0, 0, 0.115], ["S", "3a", 0, 0, 0.2876]], "relaxed_in": "r²SCAN", "starting_structure": "a calculated one from the Materials Project"}, "values": {"binding_energy_from_the_valence_band_top_eV": 397.62, "counted_from": "the valence band's top"}, "ground_state": {"method": "r²SCAN", "program": "dft", "energy_above_hull_meV_per_atom": 286, "magnetic_order": "none"}, "notes_on_the_results": {"notes": ["The same calculation in plain r²SCAN gives 398.57 eV. Part of that difference is the core's own, and alike in all of the element's crystals.", "The energies include +0.16 eV, by which a finer search of the k-points moves their zero in the ground state's own functional."]}, "run_times": {"this_property": ["HSE06 single point (4 atoms, 64 k-points): 4 s on 16 vCPUs (AMD EPYC).", "r²SCAN DFPT permittivity and Born charges with their ground state (4 atoms, 320 k-points, 320-point k-mesh for the density and further k-points of its own for the field's response): 24 s on 4 vCPUs (AMD EPYC).", "pydefect, image-charge correction: 3 s on 4 vCPUs (AMD EPYC).", "HSE06 ΔSCF core-level binding energy from a ground state and a spin-polarised core-hole run (64 atoms, 4 k-points): 12 min on 16 vCPUs (AMD EPYC).", "r²SCAN single point (4 atoms, 64 k-points): 5 s on 4 vCPUs (AMD EPYC).", "r²SCAN ΔSCF core-level binding energy from a ground state and a spin-polarised core-hole run (64 atoms, 4 k-points): 52 s on 16 vCPUs (AMD EPYC).", "Together these used 3.5 vCPU-hours."]}}